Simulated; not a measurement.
{"formula": "Y2Sc3PuS6", "space_group": "C2/m", "property": "relaxed structure and formation energy", "method": {"name": "r²SCAN", "program": "dft", "known_error": "On compounds of Pa to Cm in our tests, with or without rVV10, it missed over 50 measured formation enthalpies by 0.07 to 0.08 eV per atom and 147 volumes by 2.2% on average."}, "notes": ["A learned potential took the relaxation's first steps, and DFT finished it. No distortion of lower symmetry was looked for, except any that an order of spins or orbitals brings, so the crystal may be unstable against one.", "The values with spin–orbit coupling rest on a further run, with no atom moved and the spins started along c. All the others leave it out. With Pa to Cm we haven't tested the coupling's effect on the formation energy against measurement, and it can differ much between functionals and between programs.", "The hull is built from a list of measured and predicted phases of these elements, in the same method. Most of those were relaxed by a learned potential and then loosely by DFT, which in a few left the potential's cell as it was.", "In our tests the cohesive energies of 22 transition metals missed by 0.4 eV per atom on average, and a compound carries its elements' errors in proportion.", "In our tests the cohesive energies of Th to Cm missed by up to 1 eV per atom.", "The density takes Pu's mass number as 244.", "The states at the Fermi level are averaged over about 0.1 eV.", "A label such as Sc1 counts that element's sites, in the structure's order.", "Our list of phases has no other structure of this formula, so none was compared.", "A partly filled 5f shell has several states in r²SCAN, and a calculation can end in one that is up to 0.1 eV per atom above the lowest, with another gap and another ranking of the magnetic orders. In our tests, r²SCAN's volumes for metals with moments on plutonium ran from 6% too small to 10% too large.", "The moments on plutonium are the spins alone, without the orbital moment, which opposes the spin and is usually as large or larger. The real moments on plutonium, and their order, may be quite different, and in many such metals they vanish. With five 5f electrons plutonium's real moment is about 1 μB at most, and with six it is zero, so a larger spin here doesn't mean a larger real moment.", "Plutonium has no stable isotope, so this crystal is radioactive.", "DFT can miss strong correlation in the 5f bands of plutonium, so the real states at the Fermi level may be quite different.", "r²SCAN can give a metal moments that are too large, or that the real one lacks, and can choose the wrong order."], "values": {"formation_energy_eV_per_atom": -2.17, "energy_above_hull_meV_per_atom": 21, "cohesive_energy_eV_per_atom": 5.61, "band_gap_eV": 0.0, "states_at_fermi_level_per_eV_per_atom": 0.48, "unenhanced_sommerfeld_coefficient_mJ_per_K2_per_mol_of_atoms": 1.13, "density_g_per_cm3": 5.3, "volume_Å3_per_atom": 19.55, "magnetic_order": "ferromagnetic", "kind_of_order_is_decided_in_this_method": true, "net_moment_μB_per_formula_unit": 5.52, "formation_energy_with_spin_orbit_eV_per_atom": -2.161, "band_gap_with_spin_orbit_eV": 0.0, "states_at_fermi_level_with_spin_orbit_per_eV_per_atom": 0.48, "dimensions_of_bonding": 3, "is_polar": false, "nearest_neighbours_Å": {"Sc–S": 2.6, "Y–S": 2.72, "Pu–S": 2.78}, "neighbours": {"Y": "6 S at 2.72 to 2.78 Å [YS₆ octahedron, angles 86 to 96°]", "Sc1 and Sc2": "6 S at 2.60 to 2.67 Å [ScS₆ octahedron, angles 87 to 95°]", "Pu": "6 S (4 at 2.78 and 2 at 2.80 Å) [PuS₆ octahedron, angles 86 to 94°]", "S1": "3 Sc at 2.67 Å and 3 Y (2 at 2.77 and 1 at 2.78 Å)", "S2": "3 Sc (2 at 2.61 and 1 at 2.62 Å), 2 Y at 2.73 Å and 1 Pu at 2.80 Å", "S3": "3 Sc (1 at 2.60 and 2 at 2.61 Å), 1 Y at 2.72 Å and 2 Pu at 2.78 Å"}, "shortest_distances_of_other_pairs_Å": {"Y–Pu": 3.74, "Y–Sc": 3.76, "Y–Y": 3.79, "Sc–Sc": 3.79, "Pu–Pu": 3.79, "Sc–Pu": 3.79}, "lowest_mixture_of_other_formulas": [{"formula": "ScS", "space_group": "P6_3/mmc", "share_of_atoms": 0.5, "formation_energy_eV_per_atom": -2.123, "structure_is_by_analogy": true}, {"formula": "Y3PuS4", "space_group": "Cmmm", "share_of_atoms": 0.333, "formation_energy_eV_per_atom": -2.263, "structure_is_by_analogy": true}, {"formula": "YPuS2", "space_group": "R-3m", "share_of_atoms": 0.167, "formation_energy_eV_per_atom": -2.249, "structure_is_by_analogy": true}], "energy_above_that_mixture_meV_per_atom": 21}, "structure": {"cell": {"a": 16.665, "b": 3.787, "c": 7.658, "beta": 103.9}, "sites": [["Y", "4i", 0.3366, 0, 0.1728], ["Sc", "2a", 0, 0, 0], ["Sc", "4i", 0.3349, 0, 0.6625], ["Pu", "2c", 0, 0, 0.5], ["S", "4i", 0.1648, 0, 0.0921], ["S", "4i", 0.1726, 0, 0.5756], ["S", "4i", 0.4955, 0, 0.7642]], "relaxed_in": "r²SCAN", "before_relaxation": {"source": "a calculated one from the Alexandria database", "space_group": "C2/m", "cell": {"a": 16.63, "b": 3.793, "c": 7.652, "beta": 103.52}, "sites": [["Y", "4i", 0.3357, 0, 0.17], ["Sc", "2a", 0, 0, 0], ["Sc", "4i", 0.3346, 0, 0.6622], ["Pu", "2c", 0, 0, 0.5], ["S", "4i", 0.1642, 0, 0.0936], ["S", "4i", 0.1718, 0, 0.576], ["S", "4i", 0.4958, 0, 0.761]]}}, "notes_on_the_results": {"notes": ["Through its 6 S, Y shares edges with 4 Y, 6 Sc and 2 Pu, and corners with 6 Sc. Through its 6 S, Sc1 shares edges with 4 Y, 6 Sc and 2 Pu, and corners with 2 Y and 4 Pu. Through its 6 S, Sc2 shares edges with 4 Y, 6 Sc and 2 Pu, and corners with 5 Y and 1 Pu. Through its 6 S, Pu shares edges with 4 Y, 6 Sc and 2 Pu, and corners with 6 Sc.", "The formation energy is relative to hcp Y (ferromagnetic in r²SCAN, unlike the real metal; the moments lower that metal by about 40 meV per Y atom), hcp Sc (ferromagnetic in r²SCAN, unlike the real metal; the moments lower that metal by about 40 meV per Sc atom), distorted δ-Pu (not its usual form, antiferromagnetic in r²SCAN, unlike the real metal) and orthorhombic S₈."]}, "run_times": {"relaxation_and_ground_state": ["The learned potential PET-OMat, first guess at the structure, which DFT may not use (12 atoms): 10 s on 4 vCPUs (AMD EPYC).", "r²SCAN single point (12 atoms, 36 k-points, spin-polarised): 78 s on 4 vCPUs (Intel Xeon).", "r²SCAN single point, 13 runs (spin-polarised): from 25 s (12 atoms, 135 k-points, light settings) to 8.8 min (48 atoms, 100 k-points) on 16 vCPUs (Intel Xeon), summing to 25 min.", "r²SCAN relaxation, 4 runs (spin-polarised): from 3.0 min (12 atoms, 200 k-points, 7 steps) to 20 min (48 atoms, 40 k-points, 5 steps) on 16 vCPUs (Intel Xeon), summing to 43 min.", "r²SCAN single point with band energies (12 atoms, 450 k-points, bands at 282 k-points, spin-polarised): 2.5 min on 16 vCPUs (Intel Xeon).", "r²SCAN single point with density of states (12 atoms, 96 k-points, 768-point k-mesh for the density of states, spin-polarised): 56 s on 16 vCPUs (Intel Xeon).", "r²SCAN+SOC single point with density of states (12 atoms, 96 k-points, 768-point k-mesh for the density of states): 6.6 min on 16 vCPUs (Intel Xeon).", "Together these used 21 vCPU-hours."]}}